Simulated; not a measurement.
{"material": "amorphous Al₇₉P₂₁ oxide", "family": "silicate glasses and oxynitrides", "design": {"base": "Al", "second": "P", "second_percent": 21, "third": null, "third_percent": 0, "fourth": null, "fourth_percent": 0, "nitrogen": 0}, "nominal_atomic_percent": {"Al": 29.15, "O": 63.1, "P": 7.75}, "method": "One cell of this glass, which learned potentials quenched from the melt and DFT then relaxed. One cell's values scatter about the glass's. Springs kept the hot anions from pairing. So fast a quench leaves more disorder than a real glass has, and the composition may really crystallise or unmix. VASP then calculated the cells in r²SCAN+rVV10 at one k-point, without spin. A cell counts as relaxed if no force is over 0.15 eV/Å. A learned potential proposes how the ions follow a strain or a field, and directions in which it slides are pinned. That can leave one cell's modulus a fifth too high. The moduli are Voigt's averages, an upper bound. Neighbours are counted within 1.32 times the cation's usual distance to its three nearest anions, and their means are over the cations. The mean bond length averages each kind of bond's median. The formation energy is from the elements' crystals and molecules, whose runs had their own cutoff and k-meshes, with no correction. The electrons' responses are plain r²SCAN's. The spectrum is of independent electrons on a finer mesh, with the empty bands raised by HSE06's shift. Tauc's line is fitted where α is 30,000 to 200,000 per cm, and no gap is given where it ends well below the cells' lowest transitions. The index is at 633 nm, from ε∞ in a finite field, with that spectrum's dispersion.", "check_against_measurements": {"summary": "Against measurements on dense films and bulk glasses of oxides and oxynitrides, this method's mean error, and its root-mean-square error in a change, were: density 1% low and 5% (45 cases); Young's modulus 18% low and 21% (29 cases); index 1% high and 3% (34 cases); dielectric constant κ 3% low and 37% (76 cases); Tauc gap 13% low and 23% (31 cases, and 1 with no value). Over amorphous materials of all sorts, they were 1% high and 2% for 50 bond lengths, and 1% high and 13% for 53 coordination numbers. No formation energy or thermal conductivity was compared.", "properties": {"density": {"bar": "met", "least_change_taken_as_resolved": "12%"}, "Young's modulus": {"bar": "missed, with an error in a change of 21% (23% among films), against a bar of 11% and 64% for predicting no change", "least_change_taken_as_resolved": "26%"}, "refractive index": {"bar": "missed, with an error in a change of 4.1% among films, against a bar of 3.5% and 19% for predicting no change", "least_change_taken_as_resolved": "7%"}, "dielectric constant κ": {"bar": "missed, with an error in a change of 37% (45% among films), against a bar of 15% and 90% for predicting no change", "least_change_taken_as_resolved": "45%"}, "Tauc gap": {"bar": "missed, with an error in a change of 23%, against a bar of 9% and 39% for predicting no change", "least_change_taken_as_resolved": "26%"}, "mean bond length": {"bar": "missed, with an error in a change of 2.7% among films, against a bar of 2% and 22% for predicting no change", "least_change_taken_as_resolved": "4%"}, "mean coordination number": {"bar": "missed, with an error in a change of 13% (15% among films), against a bar of 10% and 69% for predicting no change", "least_change_taken_as_resolved": "17%"}}}, "atoms_in_the_cell": {"Al": 30, "O": 65, "P": 8}, "density_g_per_cm3": 2.934, "youngs_modulus_gpa": 113.249, "mean_coordination": 4.5, "mean_bond_length_angstrom": 1.761, "formation_energy_ev_per_atom": -3.01, "static_dielectric_constant": 6.969, "refractive_index": 1.611, "tauc_gap_ev": 6.233, "bulk_modulus_gpa": 93.695, "shear_modulus_gpa": 43.606, "electronic_dielectric_constant": 2.562, "hse06_gap_between_levels_at_gamma_ev": 5.704, "failures": [], "structure_from_the_learned_potential": {"cubic_cell_side_angstrom": 10.577, "positions_angstrom": {"Al": [[1.764, 3.488, 7.066], [8.119, 8.766, 10.572], [8.719, 6.756, 2.827], [2.451, 0.284, 9.775], [6.005, 5.106, 10.009], [10.459, 2.055, 10.312], [8.093, 7.161, 8.101], [0.173, 5.054, 3.304], [6.802, 5.055, 7.06], [5.043, 0.998, 4.622], [9.274, 3.402, 7.222], [2.638, 1.257, 5.523], [9.105, 5.98, 0.201], [5.883, 5.118, 3.946], [9.569, 2.101, 2.349], [10.285, 10.202, 0.399], [7.452, 3.123, 0.264], [5.104, 7.148, 6.042], [4.148, 3.0, 10.501], [8.927, 9.805, 3.118], [3.475, 6.483, 10.533], [3.607, 5.331, 7.87], [4.119, 0.879, 7.826], [0.865, 8.035, 3.877], [8.872, 6.297, 5.789], [2.893, 5.857, 4.952], [10.411, 2.101, 4.808], [9.281, 0.475, 8.248], [2.993, 8.248, 7.74], [6.249, 6.989, 1.668]], "O": [[5.415, 2.157, 7.615], [2.687, 2.031, 7.102], [6.527, 1.77, 4.941], [5.337, 10.477, 3.354], [2.132, 5.386, 0.324], [0.721, 0.537, 9.636], [0.804, 8.731, 5.454], [2.776, 10.22, 0.819], [5.571, 10.469, 8.449], [4.113, 0.388, 5.953], [9.906, 5.777, 1.851], [3.402, 2.858, 1.605], [10.393, 5.165, 9.818], [4.309, 4.502, 9.369], [0.073, 1.094, 1.32], [5.087, 5.47, 6.918], [5.425, 8.251, 2.482], [7.401, 8.781, 7.798], [7.423, 9.15, 3.739], [5.761, 3.481, 0.426], [1.813, 4.474, 8.559], [3.655, 2.045, 4.064], [1.177, 3.191, 10.546], [1.352, 6.319, 4.019], [1.961, 8.976, 2.888], [9.384, 0.85, 3.659], [3.242, 7.309, 6.19], [0.748, 8.789, 0.708], [7.166, 6.646, 6.137], [8.912, 5.149, 7.094], [6.887, 4.206, 5.134], [8.794, 9.761, 1.384], [0.253, 3.239, 6.298], [7.105, 1.891, 9.591], [6.837, 5.952, 8.637], [5.026, 8.185, 7.73], [3.612, 1.612, 9.578], [7.759, 0.97, 7.406], [2.689, 4.312, 3.59], [6.374, 8.687, 9.993], [9.746, 2.246, 8.581], [2.697, 4.759, 6.343], [1.127, 1.006, 4.907], [7.43, 3.407, 7.686], [9.757, 8.212, 3.363], [3.223, 6.824, 8.839], [3.035, 9.986, 8.336], [9.543, 7.641, 6.773], [5.116, 3.775, 3.138], [8.937, 7.378, 9.633], [7.71, 4.873, 0.119], [6.988, 6.055, 3.003], [5.167, 6.247, 0.526], [8.751, 2.656, 5.502], [9.031, 2.688, 0.752], [3.024, 7.768, 1.011], [4.61, 6.123, 4.493], [7.928, 7.372, 1.247], [7.882, 2.952, 3.139], [1.144, 8.254, 7.851], [9.014, 10.078, 9.658], [10.551, 3.272, 3.383], [9.361, 5.775, 4.256], [5.42, 8.603, 5.017], [10.112, 10.083, 7.053]], "P": [[1.203, 4.601, 9.991], [3.666, 3.296, 3.036], [0.149, 8.711, 6.82], [5.891, 9.085, 3.67], [6.067, 9.056, 8.5], [2.138, 8.943, 1.361], [7.512, 2.857, 4.598], [6.843, 1.984, 8.093]]}}, "structure_relaxed_by_dft": {"cubic_cell_side_angstrom": 10.588, "positions_angstrom": {"Al": [[1.765, 3.495, 7.077], [8.127, 8.777, 10.585], [8.728, 6.768, 2.824], [2.453, 0.289, 9.784], [6.015, 5.108, 10.015], [10.465, 2.056, 10.33], [8.097, 7.167, 8.109], [0.161, 5.064, 3.305], [6.81, 5.058, 7.063], [5.055, 0.996, 4.635], [9.28, 3.407, 7.231], [2.649, 1.261, 5.525], [9.115, 5.994, 0.197], [5.892, 5.121, 3.946], [9.576, 2.102, 2.356], [10.295, 10.208, 0.402], [7.459, 3.131, 0.273], [5.115, 7.153, 6.045], [4.153, 3.005, 10.518], [8.939, 9.813, 3.127], [3.485, 6.491, 10.538], [3.612, 5.334, 7.881], [4.125, 0.881, 7.835], [0.868, 8.041, 3.879], [8.867, 6.313, 5.79], [2.896, 5.862, 4.954], [10.422, 2.112, 4.817], [9.296, 0.475, 8.26], [3.002, 8.256, 7.743], [6.256, 6.997, 1.666]], "O": [[5.427, 2.15, 7.625], [2.698, 2.04, 7.107], [6.528, 1.784, 4.956], [5.355, 10.486, 3.369], [2.141, 5.397, 0.312], [0.721, 0.544, 9.652], [0.788, 8.737, 5.454], [2.782, 10.218, 0.809], [5.577, 10.477, 8.456], [4.119, 0.389, 5.964], [9.913, 5.785, 1.846], [3.409, 2.868, 1.611], [10.414, 5.199, 9.827], [4.318, 4.503, 9.377], [0.065, 1.089, 1.326], [5.092, 5.469, 6.927], [5.446, 8.262, 2.488], [7.402, 8.789, 7.802], [7.436, 9.155, 3.742], [5.766, 3.486, 0.426], [1.817, 4.46, 8.58], [3.669, 2.043, 4.064], [1.15, 3.213, 10.58], [1.354, 6.322, 4.022], [1.965, 8.971, 2.88], [9.393, 0.849, 3.665], [3.25, 7.324, 6.19], [0.752, 8.794, 0.702], [7.162, 6.661, 6.146], [8.903, 5.154, 7.09], [6.902, 4.215, 5.132], [8.808, 9.758, 1.39], [0.248, 3.242, 6.314], [7.106, 1.907, 9.603], [6.844, 5.957, 8.641], [5.031, 8.197, 7.736], [3.612, 1.616, 9.588], [7.77, 0.97, 7.427], [2.7, 4.306, 3.608], [6.379, 8.702, 9.999], [9.752, 2.252, 8.593], [2.688, 4.776, 6.357], [1.13, 1.021, 4.92], [7.432, 3.405, 7.681], [9.772, 8.218, 3.358], [3.224, 6.83, 8.842], [3.037, 9.994, 8.347], [9.552, 7.644, 6.781], [5.123, 3.783, 3.141], [8.937, 7.392, 9.641], [7.723, 4.88, 0.112], [6.997, 6.062, 3.003], [5.177, 6.255, 0.519], [8.759, 2.656, 5.509], [9.036, 2.685, 0.757], [3.029, 7.774, 1.004], [4.617, 6.122, 4.5], [7.935, 7.375, 1.242], [7.89, 2.944, 3.149], [1.15, 8.252, 7.844], [9.02, 10.094, 9.673], [10.548, 3.284, 3.391], [9.369, 5.788, 4.259], [5.432, 8.604, 5.018], [10.119, 10.075, 7.077]], "P": [[1.202, 4.612, 10.004], [3.675, 3.297, 3.044], [0.146, 8.711, 6.824], [5.906, 9.093, 3.678], [6.072, 9.065, 8.506], [2.143, 8.945, 1.355], [7.519, 2.859, 4.607], [6.853, 1.988, 8.105]]}}, "run_times": ["melt and quench on the learned potential PET-MAD-S 1.6 (with VASP's single points, to correct its pressure), 6 runs (103 atoms): 6,043 to 7,873 s each on 4 vCPUs (AMD EPYC).", "r²SCAN+rVV10 relaxation in VASP, 6 runs (103 atoms): 193 to 383 s each on 16 vCPUs (AMD EPYC, Intel Xeon).", "r²SCAN response to a field in VASP, 4 runs (103 atoms): 509 to 1,897 s each on 16 vCPUs (AMD EPYC).", "r²SCAN response to a field in VASP (again, by damped steps, as the Born charges had missed their sum rule) (103 atoms): 1,474 s on 16 vCPUs (AMD EPYC).", "r²SCAN+rVV10 force constants in VASP, 4 runs (103 atoms): 351 to 609 s each on 16 vCPUs (AMD EPYC, Intel Xeon).", "r²SCAN+rVV10 elastic constants in VASP, 6 runs (103 atoms): 583 to 1,097 s each on 16 vCPUs (AMD EPYC, Intel Xeon).", "HSE06 levels in VASP, 4 runs (103 atoms): 101 to 181 s each on 16 vCPUs (AMD EPYC).", "r²SCAN optical spectrum in VASP, 4 runs (103 atoms): 392 to 612 s each on 16 vCPUs (AMD EPYC)."]}